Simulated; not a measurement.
{"formula": "ZrTiCoPd", "space_group": "P4mm", "property": "optical response and colour of a metal", "method": {"name": "r²SCAN", "program": "dft", "known_error": "In our tests on 21 metals, its reflectance near 633 nm missed the measured one by 4 percentage points in the median, but by 19 to 28 in copper, TiN and AuAl₂, and in an earlier test by 38 in VN."}, "notes": ["The spectrum is that of independent particles, without local fields or spin–orbit coupling. The free electrons' damping isn't calculated, but taken as 0.1 eV. The transitions between bands are smeared by 0.1 eV, and their lifetimes, which would smooth peaks and dips, are left out.", "A reflectance is a flat surface's at normal incidence, and the colour is that of its mirror reflection in daylight. They and ε are means over polarisations. The film is free-standing and has that mean ε, and the sunlight is AM1.5G. The sphere is far smaller than the wavelength, and a value for a range is a mean over photon energy. The dip is the lowest clear local minimum from 390 to 750 nm, and its place is only rough.", "These are the figures of the magnetic order that is given, and can change much with that order. The plasma energy and colour can be far off if the moments are false.", "The lowest plasmon is taken as the first energy at which ε₁ rises through zero with an ε₂ under 2, or under 5 if that zero is sharp. The strongest peak of energy loss can lie far higher. Over 8 eV ε₁ often grazes zero, so the plasmon can be many eV wide, and another zero could have counted. Its energy hasn't been tested against measurement.", "The remaining notes are on the crystal's structure and ground state.", "r²SCAN puts the magnetic metals Cr, Fe and Co too low in energy beside many of their compounds, so one that has been made can seem unstable, most of all where that element is among its competing phases.", "r²SCAN can give a metal moments that are too large, or that the real one lacks, and can choose the wrong order."], "values": {"unscreened_plasma_energy_of_free_electrons_eV": 3.99, "least_unscreened_plasma_energy_over_polarisations_eV": 2.49, "polarisation_of_plasmon_and_onset": "across c", "lowest_plasmon_eV": 12.75, "interband_onset_eV": null, "reflectance_percent": {"450 nm": 48, "550 nm": 48, "633 nm": 54, "650 nm": 54}, "permittivity_at_633_nm": {"ε1": -1.6, "ε2": 18}, "dip_in_reflectance": {"wavelength_nm": 480, "reflectance_percent": 46}, "interband_ε2": {"0.5 eV": 69, "0.75 eV": 54, "1 eV": 44, "1.25 eV": 30, "1.5 eV": 26, "2 eV": 18, "3 eV": 16, "5 eV": 11}, "plasmonic_quality_−ε1/ε2_at_633_nm": 0.09, "colour_CIELAB": {"L*": 76, "a*": 4, "b*": 2, "C*": 5}, "sunlight_absorbed_by_an_opaque_piece_percent": 41, "daylight_through_a_10_nm_film_percent": 28, "width_of_hyperbolic_range_eV": 0.0, "absorption_of_a_small_sphere_in_water_um2_per_um3": {"400 to 700 nm": 14, "700 to 1350 nm": 5.1}, "mean_interband_ε2_from_800_to_2500_nm": 43}, "structure": {"cell": {"a": 3.007, "c": 6.99}, "sites": [["Zr", "1a", 0, 0, 0], ["Ti", "1a", 0, 0, 0.4611], ["Co", "1b", 0.5, 0.5, 0.2652], ["Pd", "1b", 0.5, 0.5, 0.693]], "relaxed_in": "r²SCAN", "starting_structure": "a calculated one from the Alexandria database"}, "ground_state": {"method": "r²SCAN", "program": "dft", "energy_above_hull_meV_per_atom": 87, "magnetic_order": "ferromagnetic"}, "notes_on_the_results": {"notes": ["The free electrons' plasma energy is 3.99 eV (4.6 across c and 2.5 along c). The plasmon is given for light polarised across c, where the crystal conducts best. That polarisation's ε₁ first rises through zero at 1.90 eV, but with an ε₂ of 18 that is too damped to count as a plasmon. The lowest zero that is sharp, or has little loss, is the plasmon at 12.75 eV.", "For light polarised across c, the ε₂ of the transitions between bands is already over 1 at 0.3 eV, the lowest energy that is looked at, so no onset is given. A clear window, in which it stays under 1 just above the plasmon, is looked for only where the plasmon lies under 5 eV.", "At 633 nm, by axis, ε is 0.45 + 18i across c and −5.6 + 19i along c. Depending on the polarisation, it reflects 51% across c and 59% along c, a contrast of 8 points.", "The absorption of a small sphere of it in water has no strong, clear peak between 0.5 and 5 eV, but rises to 48 μm² per μm³ by 5 eV. The sphere's plasmon needs ε₁ near −3.5 and a small ε₂.", "From 0.32 eV to 1.51 eV, ε₁ is negative for one polarisation and positive for another, and that is the widest of several such stretches. But to count as hyperbolic it has to be larger in size than ε₂ in both, and no such range is 0.05 eV wide. Within that stretch it comes nearest at 0.57 eV, where ε is −53 + 85i across c and 27 + 43i along c."]}, "run_times": {"this_property": ["r²SCAN single point with independent-particle optics (4 atoms, 3,468 k-points, 1,734-point k-mesh for the optics, 72 bands, k·p interpolation between the k-points, spin-polarised): 2.5 min on 4 vCPUs (AMD EPYC)."]}}